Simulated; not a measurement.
{"formula": "BaCa2Ge3O9", "space_group": "P-1", "property": "surface energy and band edges", "of": {"face": "(0 1 -1)", "termination": "2 O, with CaO at 0.34 Å beneath it as cut"}, "method": {"name": "r²SCAN on a slab, with HSE06 for the band edges that are marked so", "program": "dft", "known_error": "In our tests on ten faces, ionisation energies were on average 0.4 eV off in HSE06 and 0.8 in r²SCAN, and up to 1.1 and 1.7 too low (MgO), and seven faces' affinities 0.3 and 0.4 eV off on average, and up to 0.9 and 1.2; the surface energy is untested."}, "notes": ["The band edges are the crystal's own, and leave out the face's states in the gap.", "The cut breaks 7.8 Ba–O (2.51 to 3.12 Å) and 7.8 Ca–O (2.33 to 2.55 Å) bonds per nm², for the two new faces together.", "The slab is bare and stoichiometric. A learned potential (PET-OMat) chose its cut and starting positions, from which r²SCAN relaxed it, with its middle held. A reconstruction may have been missed.", "The remaining notes are on the crystal's structure and ground state.", "The gap in r²SCAN is typically 20 to 30% too narrow, by our tests."], "structure": {"cell": {"a": 6.88, "b": 6.931, "c": 9.813, "alpha": 87.72, "beta": 69.62, "gamma": 78.17}, "sites": [["Ba", "2i", 0.1725, 0.4528, 0.1478], ["Ca", "2i", 0.2175, 0.9437, 0.8264], ["Ca", "2i", 0.2884, 0.2105, 0.4818], ["Ge", "2i", 0.2163, 0.736, 0.4865], ["Ge", "2i", 0.2977, 0.944, 0.1855], ["Ge", "2i", 0.3759, 0.4141, 0.7723], ["O", "2i", 0.0018, 0.6535, 0.599], ["O", "2i", 0.1223, 0.865, 0.3514], ["O", "2i", 0.1533, 0.0242, 0.0751], ["O", "2i", 0.208, 0.6139, 0.8775], ["O", "2i", 0.2344, 0.2644, 0.7273], ["O", "2i", 0.3386, 0.8766, 0.5592], ["O", "2i", 0.4082, 0.5266, 0.3786], ["O", "2i", 0.4196, 0.1157, 0.2275], ["O", "2i", 0.4823, 0.714, 0.1142]], "relaxed_in": "r²SCAN", "starting_structure": "a guess, made by putting other elements into another crystal's structure, and relaxing or resizing it with learned potentials", "slab": {"atoms": 90, "thickness_A": 16.6, "surface_cell": {"a": 6.88, "b": 11.42, "gamma": 79.7}}}, "values": {"surface_energy_J_per_m2": 0.69, "ionisation_energy_eV": 6.96, "electron_affinity_eV": 2.93, "ionisation_energy_hse06_eV": 7.76, "electron_affinity_hse06_eV": 2.63, "gap_at_face_eV": 3.88, "filled_surface_states_above_valence_top_eV": 0.15, "tensile_surface_stress_averaged_over_directions_N_per_m": 0.4, "outer_atoms_move_out_from_slab_middle_A": {"O": -0.05}}, "ground_state": {"method": "r²SCAN", "program": "dft", "energy_above_hull_meV_per_atom": 0, "magnetic_order": "none"}, "run_times": {"this_property": ["The learned potential PET-OMat, first guess at the structure, which DFT may not use (30 atoms): 9 s on 4 vCPUs (Intel Xeon).", "The learned potential PET-OMat, screening and relaxations of candidate slabs, 3 runs (at most 128 atoms): from 2.2 min (1 face) to 16 min (16 faces) on 16 vCPUs (AMD EPYC), summing to 21 min.", "r²SCAN relaxation in a fixed cell, 6 runs (cell with vacuum): from 26 s (60 atoms, 6 k-points, 6 steps) to 77 s (60 atoms, 6 k-points, 7 steps) on 16 vCPUs, summing to 5.1 min.", "r²SCAN single point, 12 runs: from 5 s (30 atoms, 30 k-points) to 88 s (90 atoms, 9 k-points, cell with vacuum) on 16 vCPUs, summing to 4.7 min.", "r²SCAN single point with band energies, 3 runs (90 atoms, cell with vacuum): from 79 s (9 k-points, bands at 17 k-points) to 2.1 min (9 k-points, bands at 20 k-points) on 16 vCPUs, summing to 5.1 min.", "r²SCAN single point with band energies, 2 runs (30 atoms, 18 k-points, bands at 1 k-point): 21 s each on 4 vCPUs (Intel Xeon).", "HSE06 single point with band energies (30 atoms, 18 k-points, bands at 1 k-point): 18 s on 16 vCPUs (AMD EPYC).", "HSE06 single point, 3 runs (60 atoms, 4 k-points, cell with vacuum): 55 s to 2.1 min each on 16 vCPUs, summing to 4.2 min.", "Together these used 11 vCPU-hours.", "These runs were for 3 cuts of its faces together."]}}